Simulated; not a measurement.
{"formula": "YMg4Zn2", "space_group": "P4_2/mnm", "property": "electric field gradients and quadrupole couplings", "method": {"name": "r²SCAN", "program": "dft", "known_error": "In our tests on 74 crystals, 83 quadrupole couplings of various elements lay typically 10% from the measured ones, and within 25% four times in five, though small ones can be far off."}, "notes": ["The gradients are for atoms at rest. Vzz is the tensor's principal value of largest size. A coupling is the size of eQVzz/h, for the isotope's tabulated quadrupole moment Q (Stone, IAEA, INDC(NDS)-0833, 2021)."], "caution": "Some of these results are doubtful; see the notes after them.", "structure": {"cell": {"a": 8.189, "c": 4.425}, "sites": [["Y", "2a", 0, 0, 0], ["Mg", "8i", 0.1608, 0.5937, 0], ["Zn", "4f", 0.2895, 0.2895, 0]], "relaxed_in": "r²SCAN", "starting_structure": "a calculated one from the Alexandria database"}, "values": {"sites": {"Y": {"Vzz_1e21_V_per_m2": -1.01, "asymmetry": 0.17}, "Mg": {"Vzz_1e21_V_per_m2": 0.65, "asymmetry": 0.07, "isotope": "25Mg", "quadrupole_coupling_size_MHz": 3.14, "highest_NQR_line_MHz": 0.941}, "Zn": {"Vzz_1e21_V_per_m2": 2.67, "asymmetry": 0.32, "Vzz_axis": "at right angles to c", "isotope": "67Zn", "quadrupole_coupling_size_MHz": 7.87, "highest_NQR_line_MHz": 2.32}}}, "ground_state": {"method": "r²SCAN", "program": "dft", "energy_above_hull_meV_per_atom": 59, "magnetic_order": "none"}, "notes_on_the_results": {"notes": ["At Y and Mg, a coarser mesh of k-points may change the gradient by up to a quarter, or by 0.04 × 10²¹ V/m² where it is small.", "The remaining notes are on the crystal's structure and ground state.", "Started from a learned potential's guess instead, DFT relaxes the crystal into another form, with space group P4_2/mnm and 21.42 Å³ per atom, which is 19 meV per atom lower, and which the energy above the hull doesn't count."]}, "run_times": {"this_property": ["r²SCAN single point with electric field gradients (14 atoms, 648 k-points): 14 s on 16 vCPUs (Intel Xeon).", "r²SCAN single point with electric field gradients (14 atoms, 300 k-points): 31 s on 4 vCPUs (Intel Xeon).", "Together these used 5.8 vCPU-minutes."]}}